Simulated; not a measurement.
{"formula": "Sr2Mn3O8", "space_group": "C2/m", "property": "phonon spectrum", "method": {"name": "harmonic phonons by finite displacements in r²SCAN+U", "program": "The DFT code for the forces and phonopy 4.13 for the interpolation, with our own scripts for the force constants and sums", "known_error": "In our tests of r²SCAN on magnetic insulators, mostly with a U, the highest optical frequency at Γ, without any longitudinal shift, was typically 1% from the measured one and at worst 35% (17 crystals), and the entropy, which lacks the spins' part, up to 22% too low (4)."}, "notes": ["The force constants are from frozen waves at 8 distinct wavevectors, on a superlattice that is at least 10 Å across.", "Its magnetic state has less symmetry than its space group, as has any distortion that comes with it, which can split modes, and where it makes two kinds of one named point, the softer is listed.", "The LO–TO splitting is from Born charges and ε∞ found by perturbation theory with PBEsol+U, on the crystal as relaxed in PBEsol+U, with a U of 3.9 eV on Mn, so the longitudinal modes and the highest frequency are less sure than the rest.", "The optical frequencies at Γ are without the shift of the longitudinal modes.", "The sums over the modes are given whether or not the crystal survives to each temperature, and leave out anharmonicity, thermal expansion and the spins' part.", "An instability between the calculated wavevectors could be missed, as could a weak one to a uniform strain.", "The Debye temperature is that of a Debye spectrum with the same mean frequency, and can lie far from the usual one, which rests on the sound waves.", "Wavevectors q are in the reciprocal axes of the conventional cell.", "The remaining notes are on the crystal's structure and ground state.", "In our tests on oxides, the gap in r²SCAN with a U missed measured ones by 0.5 eV on average, and was about as often too wide as too narrow.", "r²SCAN+U can choose the wrong magnetic order, or give one to a crystal that really has none."], "caution": "Some of these results are doubtful; see the notes after them.", "values": {"has_imaginary_modes": false, "highest_frequency_cm-1": 697, "optical_frequencies_at_gamma_cm-1": [144, 148, 151, 154, 155, 195, 223, 243, 259, 271, 274, 313, 330, 332, 367, 378, 386, 386, 403, 428, 437, 438, 473, 482, 492, 499, 560, 562, 564, 566, 574, 600, 607, 626, 635, 669], "highest_longitudinal_frequency_at_gamma_cm-1": 694, "frequencies_at_zone_boundary_cm-1": {"q = (1, 0, 0)": [71, 84, 100, 124, 141, 149, 166, 175, 204, 211, 243, 255, 273, 274, 307, 324, 336, 368, 372, 386, 388, 402, 432, 435, 444, 471, 484, 484, 499, 554, 563, 569, 569, 588, 602, 612, 636, 677, 697], "q = (1/2, 1/2, 1/2)": [76, 100, 133, 138, 140, 145, 163, 195, 213, 216, 224, 237, 275, 305, 305, 321, 330, 352, 359, 393, 401, 410, 413, 418, 465, 470, 488, 501, 549, 553, 562, 576, 582, 592, 608, 628, 630, 660, 671], "q = (1/2, 1/2, 0)": [84, 97, 101, 130, 145, 152, 154, 160, 200, 233, 246, 253, 256, 272, 300, 342, 357, 360, 368, 392, 393, 400, 434, 439, 447, 470, 494, 501, 551, 556, 560, 572, 581, 609, 611, 622, 637, 649, 670], "q = (1, 0, 1/2)": [93, 98, 104, 122, 144, 151, 159, 186, 192, 203, 239, 243, 268, 286, 302, 308, 324, 343, 354, 380, 403, 411, 419, 424, 455, 485, 491, 496, 545, 553, 566, 569, 588, 597, 602, 631, 634, 662, 685], "q = (0, 0, 1/2)": [105, 117, 130, 140, 144, 149, 162, 170, 189, 193, 241, 244, 272, 290, 301, 305, 324, 342, 354, 378, 408, 412, 419, 421, 455, 484, 486, 499, 547, 557, 569, 588, 590, 592, 602, 620, 637, 660, 667]}, "dispersion_cm-1": {"(ζ, 0, 0)": {"ζ = 0": [0, 0, 0, 144, 148, 151, 154, 155, 221, 223, 259, 271, 274, 275, 313, 332, 334, 370, 378, 386, 386, 403, 428, 437, 438, 473, 482, 493, 499, 560, 562, 564, 566, 574, 600, 617, 635, 669, 689], "ζ = 1/2*": [26, 54, 97, 127, 140, 149, 153, 164, 218, 221, 257, 258, 274, 274, 310, 329, 334, 369, 375, 386, 387, 403, 431, 436, 440, 471, 484, 488, 500, 556, 562, 566, 569, 582, 601, 613, 637, 673, 694], "ζ = 1": [71, 84, 100, 124, 141, 149, 166, 175, 204, 211, 243, 255, 273, 274, 307, 324, 336, 368, 372, 386, 388, 402, 432, 435, 444, 471, 484, 484, 499, 554, 563, 569, 569, 588, 602, 612, 636, 677, 697]}, "(0, ζ, 0)": {"ζ = 0": [0, 0, 0, 148, 149, 151, 154, 155, 195, 223, 243, 259, 271, 294, 313, 330, 338, 367, 378, 386, 403, 428, 432, 437, 438, 473, 492, 499, 543, 560, 562, 566, 574, 597, 607, 626, 635, 651, 669], "ζ = 1/2*": [84, 90, 125, 125, 137, 141, 157, 159, 213, 227, 246, 253, 257, 272, 300, 342, 357, 360, 368, 392, 392, 399, 434, 439, 447, 469, 492, 503, 551, 557, 560, 572, 583, 610, 615, 624, 631, 647, 669], "ζ = 1": [71, 84, 100, 124, 141, 149, 166, 175, 204, 211, 243, 255, 273, 274, 307, 324, 336, 368, 372, 386, 388, 402, 432, 435, 444, 471, 484, 484, 499, 554, 563, 569, 569, 588, 602, 612, 636, 677, 697]}, "(0, 0, ζ)": {"ζ = 0": [0, 0, 0, 144, 148, 151, 155, 158, 196, 223, 246, 259, 271, 275, 313, 332, 333, 374, 378, 386, 386, 418, 428, 437, 455, 473, 482, 499, 539, 560, 564, 566, 574, 597, 600, 624, 635, 669, 681], "ζ = 1/4*": [61, 67, 103, 136, 142, 153, 159, 170, 196, 221, 231, 232, 280, 285, 302, 326, 333, 345, 369, 380, 400, 415, 419, 442, 457, 471, 488, 496, 538, 553, 567, 579, 589, 600, 605, 611, 646, 660, 674], "ζ = 1/2": [105, 117, 130, 140, 144, 149, 162, 170, 189, 193, 241, 244, 272, 290, 301, 305, 324, 342, 354, 378, 408, 412, 419, 421, 455, 484, 486, 499, 547, 557, 569, 588, 590, 592, 602, 620, 637, 660, 667]}}, "density_of_states": {"bin_width_cm-1": 40, "percent_of_modes": [0, 2, 5, 10, 5, 6, 6, 5, 7, 6, 9, 5, 6, 6, 9, 8, 6, 0]}, "mean_frequency_cm-1": 378, "mean_frequency_by_element_cm-1": {"Sr": 153, "Mn": 331, "O": 452}, "debye_temperature_of_the_mean_frequency_K": 726, "widest_gap_cm-1": 0, "zero_point_energy_meV_per_atom": 70.3, "vibrational_free_energy_meV_per_atom": {"50 K": 70, "100 K": 69, "200 K": 62, "298 K": 47, "600 K": -32, "1000 K": -192}, "vibrational_entropy_J_per_K_mol_atoms": {"50 K": 0.9, "100 K": 3.7, "200 K": 10.7, "298 K": 17.3, "600 K": 32.1, "1000 K": 44.2}, "isochoric_heat_capacity_J_per_K_mol_atoms": {"50 K": 2.1, "100 K": 6.5, "200 K": 14.2, "298 K": 18.6, "600 K": 23.0, "1000 K": 24.2}, "isochoric_specific_heat_at_298_K_J_per_g_K": 0.516, "mean_on_site_force_constant_N_per_m": {"Sr": 145, "Mn": 433, "O": 214}, "rms_displacement_along_one_axis_at_298_K_Å": null, "rms_displacement_along_one_axis_at_0_K_Å": null, "rms_displacement_by_axis_at_298_K_Å": null}, "structure": {"cell": {"a": 11.607, "b": 5.912, "c": 5.023, "beta": 109.32}, "sites": [["Sr", "4i", 0.2769, 0, 0.8282], ["Mn", "2a", 0, 0, 0], ["Mn", "4h", 0, 0.2578, 0.5], ["O", "4i", 0.0915, 0, 0.3971], ["O", "4i", 0.4006, 0, 0.5274], ["O", "8j", 0.0928, 0.2198, 0.8845]], "relaxed_in": "r²SCAN+U (U = 1.7 eV on Mn)", "starting_structure": "a calculated one from the Alexandria database"}, "ground_state": {"method": "r²SCAN+U", "program": "dft", "energy_above_hull_meV_per_atom": 17, "magnetic_order": "antiferromagnetic"}, "notes_on_the_results": {"notes": ["No mode is imaginary at the wavevectors that were calculated. Between them the interpolation dips to 4i cm⁻¹ in a few modes, which is probably its own error.", "The zone's boundary is listed only where a wave doubles the cell. The softest mode there has 54% of its kinetic energy on Mn and 38% on O, and moves the atoms mostly along b.", "The spectrum has no gap wider than 6 cm⁻¹.", "The displacements are unsettled and may be far off, and the sums at 50 to 200 K are less sure than the rest, since they rest on the longest waves, which the interpolation makes too soft.", "The forces are those of its calculated antiferromagnetic order at 0 K.", "The dispersion's lines are in the reciprocal axes of the conventional cell, and run from Γ up to the wave that doubles the primitive cell. A point with * is interpolated, which is least sure for the lowest branches, and can make a real mode imaginary. At ζ = 0 the longitudinal modes have their shift for that direction. The moments make some equivalent directions unlike. Each line is only one of those, and its indices don't say which. Here the interpolation may well make the lowest modes too soft."]}, "run_times": {"this_property": ["r²SCAN+U single point, 190 runs (spin-polarised): from 22 s (26 atoms, 96 k-points) to 68 s (52 atoms, 48 k-points) on 16 vCPUs (AMD EPYC), summing to 2.6 h.", "PBEsol+U single point, 2 runs (26 atoms, spin-polarised): 9 s (32 k-points) and 26 s (140 k-points) on 16 vCPUs (AMD EPYC).", "PBEsol+U relaxation (26 atoms, 32 k-points, spin-polarised, 6 steps): 17 s on 16 vCPUs (AMD EPYC).", "PBEsol+U single point with band energies, 3 runs (26 atoms, 140 k-points, spin-polarised): from 29 s (bands at 15 k-points) to 50 s (bands at 135 k-points) on 16 vCPUs (AMD EPYC), summing to 1.8 min.", "PBEsol+U DFPT permittivity and Born charges with their ground state (26 atoms, 60 k-points, further k-points of its own for the field's response, spin-polarised): 77 s on 16 vCPUs (AMD EPYC).", "phonopy, phonon spectrum and thermal properties from given force constants (13 atoms): 6 s on 4 vCPUs (AMD EPYC).", "phonopy, phonon density of states from given force constants (13 atoms): 3 s on 4 vCPUs (AMD EPYC).", "phonopy, phonon dispersion from given force constants (13 atoms): 1 s on 4 vCPUs (AMD EPYC).", "Together these used 42 vCPU-hours."]}}